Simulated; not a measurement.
{"formula": "Na3Cr2VTe6", "space_group": "C2/m", "property": "relaxed structure and formation energy", "method": {"name": "r²SCAN+rVV10", "program": "dft"}, "notes": ["A learned potential took the relaxation's first steps, and DFT finished it. No distortion of lower symmetry was looked for, except any that an order of spins or orbitals brings, so the crystal may be unstable against one.", "The values with spin–orbit coupling rest on a further run, with no atom moved and the spins started along c. All the others leave it out.", "The hull is built from a list of measured and predicted phases of these elements, in the same method. Most of those were relaxed by a learned potential and then loosely by DFT, which in a few left the potential's cell as it was.", "In our tests the cohesive energies of 22 transition metals missed by 0.4 eV per atom on average, and a compound carries its elements' errors in proportion.", "The states at the Fermi level are averaged over about 0.1 eV.", "A label such as Na1 counts that element's sites, in the structure's order.", "The formation energy is relative to bcc Na, antiferromagnetic bcc Cr, bcc V and trigonal Te.", "Our list of phases has no other structure of this formula, so none was compared.", "r²SCAN+rVV10 can give a metal moments that are too large, or that the real one lacks, and can choose the wrong order."], "caution": "Some of these results are doubtful; see the notes after them.", "values": {"formation_energy_eV_per_atom": -0.748, "energy_above_hull_meV_per_atom": 13, "cohesive_energy_eV_per_atom": 3.32, "band_gap_eV": 0.0, "states_at_fermi_level_per_eV_per_atom": 0.31, "unenhanced_sommerfeld_coefficient_mJ_per_K2_per_mol_of_atoms": 0.74, "density_g_per_cm3": 5.28, "volume_Å3_per_atom": 25.93, "magnetic_order": "ferromagnetic", "kind_of_order_is_decided_in_this_method": false, "net_moment_μB_per_formula_unit": 8.07, "formation_energy_with_spin_orbit_eV_per_atom": -0.745, "band_gap_with_spin_orbit_eV": 0.0, "states_at_fermi_level_with_spin_orbit_per_eV_per_atom": 0.3, "dimensions_of_bonding": 3, "is_polar": false, "nearest_neighbours_Å": {"Cr–Te": 2.77, "V–Te": 2.79, "Na–Te": 3.16}, "neighbours": {"Na1": "6 Te (2 at 3.16 and 4 at 3.19 Å) [NaTe₆ octahedron, angles 78 to 102°]", "Na2": "6 Te (2 at 3.17, 2 at 3.19 and 2 at 3.20 Å) [NaTe₆ octahedron, angles 78 to 102°]", "Cr": "6 Te at 2.77 Å [CrTe₆ octahedron, angles 86 to 93°]", "V": "6 Te (4 at 2.79 and 2 at 2.81 Å) [VTe₆ octahedron, angles 86 to 94°]", "Te1": "2 Cr at 2.77 Å, 1 V at 2.81 Å and 3 Na (1 at 3.16 and 2 at 3.19 Å)", "Te2": "2 Cr at 2.77 Å, 1 V at 2.79 Å and 3 Na (1 at 3.17, 1 at 3.19 and 1 at 3.20 Å)"}, "lowest_mixture_of_other_formulas": [{"formula": "NaCrTe2", "space_group": "P-3m1", "share_of_atoms": 0.667, "formation_energy_eV_per_atom": -0.754, "structure_is_from": "OQMD"}, {"formula": "V3Te4", "space_group": "C2/m", "share_of_atoms": 0.146, "formation_energy_eV_per_atom": -0.595, "structure_is_from": "the Materials Project"}, {"formula": "Na2Te", "space_group": "Fm-3m", "share_of_atoms": 0.125, "formation_energy_eV_per_atom": -1.104, "structure_is_from": "the Materials Project"}, {"formula": "VTe2", "space_group": "Pa-3", "share_of_atoms": 0.062, "formation_energy_eV_per_atom": -0.547, "structure_is_by_analogy": true}], "energy_above_that_mixture_meV_per_atom": 13}, "structure": {"cell": {"a": 6.988, "b": 12.079, "c": 7.731, "beta": 107.54}, "sites": [["Na", "2a", 0, 0, 0], ["Na", "4g", 0, 0.3337, 0], ["Cr", "4h", 0, 0.1669, 0.5], ["V", "2d", 0, 0.5, 0.5], ["Te", "4i", 0.2309, 0, 0.7058], ["Te", "8j", 0.2372, 0.3319, 0.7053]], "relaxed_in": "r²SCAN+rVV10", "before_relaxation": {"source": "a calculated one from the Alexandria database", "space_group": "C2/m", "cell": {"a": 7.032, "b": 12.19, "c": 7.818, "beta": 107.46}, "sites": [["Na", "2a", 0, 0, 0], ["Na", "4g", 0, 0.333, 0], ["Cr", "4h", 0, 0.1666, 0.5], ["V", "2d", 0, 0.5, 0.5], ["Te", "4i", 0.2311, 0, 0.7007], ["Te", "8j", 0.2346, 0.3321, 0.7002]]}}, "notes_on_the_results": {"notes": ["Through its 6 Te, each Na shares edges with 6 Na, 4 Cr and 2 V, and corners with 4 Cr and 2 V. Through its 6 Te, Cr shares edges with 6 Na, 3 Cr and 3 V, and corners with 6 Na. Through its 6 Te, V shares edges with 6 Na and 6 Cr, and corners with 6 Na.", "The magnetic order is undecided, since the lowest states are too close to rank with confidence.", "Its Fermi level lies about 0.3 eV below a gap of about 0.4 eV, with 1 hole between them for every 12 atoms."], "on_the_method": {"known_error": "On compounds with a large volume per atom in our tests, it missed measured formation enthalpies by 0.06 eV per atom and volumes by 1.7% on average. Its competing phases and elements may have used any of our builds. Put on one zero, their energies agreed within 0.13 meV per atom in nine of ten, but about one magnetic run in fifty ended in another state."}}, "run_times": {"relaxation_and_ground_state": ["The learned potential PET-OMat, first guess at the structure, which DFT may not use (12 atoms): 11 s on 4 vCPUs (AMD EPYC).", "r²SCAN+rVV10 single point (12 atoms, 32 k-points, spin-polarised): 33 s on 4 vCPUs (Intel Xeon).", "r²SCAN+rVV10 single point, 17 runs (spin-polarised): from 17 s (12 atoms, 160 k-points, light settings) to 3.2 min (48 atoms, 48 k-points, light settings) on 16 vCPUs (Intel Xeon), summing to 17 min.", "r²SCAN+rVV10 relaxation (12 atoms, 135 k-points, spin-polarised, 5 steps): 58 s on 16 vCPUs (Intel Xeon).", "r²SCAN+rVV10 single point with band energies, 2 runs (12 atoms, 294 k-points, spin-polarised): 23 s (bands at 10 k-points) and 99 s (bands at 226 k-points) on 16 vCPUs.", "r²SCAN+rVV10 single point with density of states (12 atoms, 63 k-points, 504-point k-mesh for the density of states, spin-polarised): 52 s on 16 vCPUs (Intel Xeon).", "r²SCAN+rVV10+SOC single point with density of states (12 atoms, 63 k-points, 504-point k-mesh for the density of states): 2.7 min on 16 vCPUs (Intel Xeon).", "Together these used 6.2 vCPU-hours."]}}